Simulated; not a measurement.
{"formula": "CoPd2Pt2", "space_group": "I4/mmm", "property": "surface energy and work function", "of": {"face": "(1 0 1)", "terminations": ["Co, with Pd at 0.53 Å beneath it as cut", "Pd, with Pt at 0.57 Å beneath it as cut"]}, "method": {"name": "r²SCAN on a slab", "program": "dft", "known_error": "In our r²SCAN tests on four faces of Fe and Ni, work functions were 0.25 to 1.0 eV too low, and Fe's mean surface energy matched measurement; other magnets' are untested."}, "notes": ["The slab was started in the crystal's magnetic order, and no other was tried at the face.", "The surface stress is rough: in our test on one face of a metal, it went from 0.8 to 1.9 N/m with the mesh and the thickness.", "The moments are sizes, for each element's outermost atoms, however deep those lie. Each is within a sphere whose radius is about 0.4 of its atom's shortest bond, so a change in that bond at the face changes the value by that alone.", "The slab's two sides differ, so its energy and stress are their means, and any pair of numbers is in the order of the terminations.", "The slab is bare and stoichiometric. A learned potential (PET-OMat) chose its cut and starting positions, from which r²SCAN relaxed it, with its middle held. A reconstruction may have been missed, and no other thickness was tried.", "The values leave out spin–orbit coupling.", "The remaining notes are on the crystal's structure and ground state.", "r²SCAN can give a metal moments that are too large, or that the real one lacks, and can choose the wrong order."], "values": {"mean_surface_energy_J_per_m2": 1.95, "work_function_eV": [4.62, 4.9], "mean_tensile_surface_stress_averaged_over_directions_N_per_m": 1.7, "outer_atoms_move_out_from_slab_middle_A": [{"Co": -0.32}, {"Pd": -0.06}], "moment_within_spheres_of_topmost_atoms_μB": [{"Co": 2.26, "Pt": 0.4}, {"Co": 2.31, "Pt": 0.44}], "their_moment_within_spheres_in_the_crystal_μB": [{"Co": 2.29, "Pt": 0.37}, {"Co": 2.29, "Pt": 0.37}]}, "structure": {"cell": {"a": 2.717, "c": 19.456}, "sites": [["Co", "2a", 0, 0, 0], ["Pd", "4e", 0, 0, 0.1977], ["Pt", "4e", 0, 0, 0.4081]], "relaxed_in": "r²SCAN", "starting_structure": "a calculated one from the Alexandria database", "slab": {"atoms": 20, "thickness_A": 10.8, "surface_cell": {"a": 2.72, "b": 9.92, "gamma": 97.9}}}, "ground_state": {"method": "r²SCAN", "program": "dft", "energy_above_hull_meV_per_atom": 0, "magnetic_order": "ferromagnetic"}, "notes_on_the_results": {"notes": ["The cut breaks 15.0 Co–Pt (2.62 Å), 15.0 Pd–Pd (2.72 to 2.80 Å), 15.0 Pd–Pt (2.82 Å), 7.5 Pt–Pt (2.72 Å) and 3.7 Co–Co (2.72 Å) bonds per nm², for the two new faces together.", "Another cut of this face gives 1.92 J/m²."]}, "run_times": {"this_property": ["The learned potential PET-OMat, first guess at the structure, which DFT may not use (5 atoms): 11 s on 4 vCPUs (AMD EPYC).", "The learned potential PET-OMat, screening and relaxations of candidate slabs, 4 runs (at most 96 atoms): from 22 s (1 face) to 3.8 min (14 faces) on 16 vCPUs (AMD EPYC), summing to 5.3 min.", "r²SCAN relaxation in a fixed cell, 5 runs (spin-polarised, cell with vacuum): from 24 s (10 atoms, 196 k-points, 4 steps) to 7.1 min (50 atoms, 28 k-points, 6 steps) on 16 vCPUs (Intel Xeon), summing to 26 min.", "r²SCAN single point, 9 runs (spin-polarised): from 21 s (10 atoms, 400 k-points, cell with vacuum) to 5.1 min (20 atoms, 120 k-points, cell with vacuum) on 16 vCPUs, summing to 18 min.", "r²SCAN single point (5 atoms, 2,800 k-points, spin-polarised): 3.0 min on 4 vCPUs (Intel Xeon).", "Together these used 13 vCPU-hours.", "These runs were for 5 cuts of its faces together."]}}